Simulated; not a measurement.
{"property": "migration barrier of a dopant or an impurity", "host": "Ti", "host_structure": "hcp", "guest": "H", "defect": "interstitial H", "definition": "The highest point of the lowest path that was found on which the guest can travel without end in at least one direction, counted from the defect's lowest form (a form is a relaxed local minimum). As for diffusion in equilibrium, the path needn't pass through that form, though a guest that starts there has to get out of it first. The guest may take a host atom's site while that atom stays beside it (within 3.3 Å for the lowest form, unless the path has a lower one, and about 4.7 Å on the way). It leaves out the energy to form the defect, and any trapping at others.", "method": "Plane-wave PAW DFT in our DFT code, on the host's r²SCAN lattice, with the supercell fixed and all atoms free. Forms were relaxed from many starts and joined by climbing-image elastic bands, in r²SCAN at 420 eV, in 96 sites with 2×2×2 k-points. In all it took 14 relaxations and 14 bands in r²SCAN. r²SCAN's barrier is from single points on the deciding structures, at 520 eV with 4×4×3 k-points. It has no spin polarisation. There is no zero-point, thermal, spin–orbit or added dispersion term.", "known_errors": "r²SCAN missed 13 measured barriers of H, C, N and O in elemental metals by 0.18 eV on average (at worst 0.60 too high). No compound was checked. The search can miss a lower form or path. A second one, with other random starts and twice the effort, moved 3 of 97 barriers by over 0.1 eV. VASP, on the same structures, came within 0.02 eV of 18 r²SCAN barriers of closed-shell defects in hosts with a gap, on average, and 0.11 at worst.", "migration_barrier_eV": {"r2SCAN": 0.55}, "r2SCAN_barrier_is_for_travel": "in all three dimensions", "directions": {"about": "These are r²SCAN's as relaxed, and those by extent count from form A. Directions and planes are in the conventional cell, and stand for their equivalents, which together may span more dimensions than one path does. All but the lowest had a lighter search, and so are upper bounds.", "r2SCAN_barriers_by_extent_of_travel_eV": {"in all three dimensions": 0.55}}, "path": {"about": "Structures and energies here are r²SCAN's as relaxed, before the final single points, and energies count from form A. A letter stands for all of a form's copies by symmetry, and a hop may be taken either way. Up to five of the lowest forms are listed, with those on the path. Other atoms than those named may lie well off their sites.", "forms": {"A": {"r2SCAN_energy_eV": 0.0, "is": "H between the sites. Nearest to the guest are 6 Ti at 2.08 to 2.09 Å."}, "B": {"r2SCAN_energy_eV": 0.08, "is": "H between the sites. Nearest to the guest are 4 Ti at 1.83 to 1.90 Å."}}, "hops": [{"hop": 1, "between": ["A", "B"], "largest_moves": "H by 1.8 Å", "r2SCAN_energies_along_it_eV": [0.0, 0.24, 0.55, 0.42, 0.17, 0.08], "is_the_highest": true}], "a_sequence_of_hops_that_repeats": [1, 1], "at_the_highest_saddle": "Nearest to the guest are 3 Ti at 1.77 to 1.79 Å."}, "r2SCAN_as_relaxed_by_sites_in_the_supercell_eV": {"96": 0.55}, "structures": {"about": "The cells are the host's r²SCAN ones. The atoms are those within 4.5 Å of the guest, in Å from it, as r²SCAN relaxed them. The saddle needn't lie beside the lowest form.", "space_group": "P6_3/mmc (194)", "conventional_cell_ang": [[2.935, 0.0, 0.0], [-1.468, 2.542, 0.0], [0.0, 0.0, 4.639]], "supercell_ang": [[11.742, 0.0, 0.0], [-5.871, 10.168, 0.0], [0.0, 0.0, 13.918]], "lowest_form": ["H 0.00 0.00 0.00", "Ti 1.49 -0.86 -1.16", "Ti 1.50 0.87 1.16", "Ti 0.00 -1.74 1.15", "Ti -1.51 -0.86 -1.16", "Ti -1.50 0.87 1.16", "Ti 0.00 1.74 -1.16", "Ti 2.94 1.70 -1.17", "Ti 2.95 -1.70 1.16", "Ti 0.00 -3.40 -1.17", "Ti 0.00 3.41 1.16", "Ti -2.95 -1.70 1.17", "Ti -2.95 1.71 -1.17", "Ti 1.46 -0.85 3.47", "Ti -1.47 -0.84 3.47", "Ti 0.00 -1.69 -3.48", "Ti -1.47 0.85 -3.48", "Ti 1.47 0.85 -3.48", "Ti 0.00 1.70 3.48"], "highest_saddle": ["H 0.00 0.00 0.00", "Ti 0.72 -0.42 -1.56", "Ti 0.64 1.38 0.94", "Ti -0.87 -1.24 0.94", "Ti 2.09 -1.21 0.92", "Ti -0.85 2.20 -1.44", "Ti -2.33 -0.37 -1.44", "Ti -2.37 1.37 0.92", "Ti 0.63 -0.36 3.22", "Ti 2.10 2.19 -1.44", "Ti -0.85 -2.92 -1.44", "Ti 3.57 -0.38 -1.45", "Ti 2.11 -2.90 -1.45", "Ti 3.56 1.33 0.89", "Ti 0.62 -3.75 0.89", "Ti -0.84 2.18 3.21", "Ti -2.31 -0.36 3.21", "Ti 0.63 1.35 -3.75", "Ti -0.86 -1.22 -3.75", "Ti -0.84 3.88 0.89", "Ti -3.78 -1.22 0.89", "Ti 2.10 2.18 3.22", "Ti -0.84 -2.92 3.22", "Ti 2.10 3.88 0.89"]}, "warnings_in_any_run_including_those_set_aside": {"cutoff_below_recommended": "The cutoff of 420 eV is below the recommended 500 eV.", "neb_end_point": "The last end point is at least 0.034 eV higher than another geometry on the same side of the energy maximum, so the barrier from this end point is underestimated."}, "run_times": ["a stretch of the search, which is many r²SCAN relaxations and elastic bands, in our DFT code, 3 runs (97 atoms): 1,539 to 6,332 s each on 16 vCPUs (AMD EPYC).", "r²SCAN single point, at the higher cutoff and on the finer mesh, in our DFT code, 4 runs (97 atoms): 205 to 261 s each on 16 vCPUs (AMD EPYC)."]}